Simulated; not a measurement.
{"formula": "SrGa2Ge", "space_group": "Pnma", "property": "electric field gradients and quadrupole couplings", "method": {"name": "r²SCAN", "program": "dft", "known_error": "In our tests on 74 crystals, 83 quadrupole couplings of various elements lay typically 10% from the measured ones, and within 25% four times in five, though small ones can be far off."}, "notes": ["The gradients are for atoms at rest. Vzz is the tensor's principal value of largest size. A coupling is the size of eQVzz/h, for the isotope's tabulated quadrupole moment Q (Stone, IAEA, INDC(NDS)-0833, 2021). A site's number counts its element's sites in the structure's order."], "caution": "Some of these results are doubtful; see the notes after them.", "structure": {"cell": {"a": 7.451, "b": 4.398, "c": 11.182}, "sites": [["Sr", "4c", 0.1293, 0.25, 0.1342], ["Ga", "4c", 0.0378, 0.25, 0.6453], ["Ga", "4c", 0.1838, 0.25, 0.8501], ["Ge", "4c", 0.1526, 0.25, 0.426]], "relaxed_in": "r²SCAN", "starting_structure": "a calculated one from the Alexandria database"}, "values": {"sites": {"Sr": {"Vzz_1e21_V_per_m2": -1.56, "asymmetry": 0.91, "isotope": "87Sr", "quadrupole_coupling_size_MHz": 11.5, "highest_NQR_line_MHz": 1.79}, "Ga1": {"Vzz_1e21_V_per_m2": 4.3, "asymmetry": 0.5, "Vzz_axis": "along b", "isotope": "69Ga", "quadrupole_coupling_size_MHz": 17.8, "highest_NQR_line_MHz": 9.25}, "Ga2": {"Vzz_1e21_V_per_m2": -5.56, "asymmetry": 0.66, "Vzz_axis": "at 53° to its shortest bond (to Ga)", "isotope": "69Ga", "quadrupole_coupling_size_MHz": 23.0, "highest_NQR_line_MHz": 12.3}, "Ge": {"Vzz_1e21_V_per_m2": 5.86, "asymmetry": 0.23, "isotope": "73Ge", "quadrupole_coupling_size_MHz": 27.8, "highest_NQR_line_MHz": 4.61}}}, "ground_state": {"method": "r²SCAN", "program": "dft", "energy_above_hull_meV_per_atom": 92, "magnetic_order": "none"}, "notes_on_the_results": {"notes": ["By Löwdin's projections, Ga1's p orbital along the axis of Vzz holds 0.66 electrons, and the two across it 0.71 each on average; Ga2's p orbital along the axis of Vzz holds 0.87 electrons, and the two across it 0.67 each on average. These counts move charge from anions to cations, so they compare only between sites with like neighbours, and to about 0.03 electron. In our tests such counts followed large changes of a gradient, but not always those of about 10%.", "At Sr and Ge, a coarser mesh of k-points may change the gradient by up to a quarter, or by 0.04 × 10²¹ V/m² where it is small.", "Where the asymmetry is near 1, Vzz's sign and axis say little."]}, "run_times": {"this_property": ["r²SCAN single point with electric field gradients, 2 runs (16 atoms): 20 s (240 k-points) and 28 s (480 k-points) on 16 vCPUs (Intel Xeon).", "r²SCAN single point (16 atoms, 240 k-points): 22 s on 16 vCPUs (Intel Xeon).", "Together these used 19 vCPU-minutes."]}}